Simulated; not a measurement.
{"formula": "Y4GeSiC", "space_group": "Cmcm", "property": "Bader charges", "method": {"name": "r²SCAN, with Bader's analysis of the density", "program": "our DFT code", "known_error": "In our tests on over 100 crystals, our DFT code's and VASP's mean charges of an element differed by 0.01 e in the median, and by about 0.3 e at most, in perchlorates, where our DFT code's match a calculation with all the electrons."}, "notes": ["Sites are numbered by element in the order of the structure's list, and are given only where an element's atoms differ by 0.05 e or more.", "A Bader charge is not an oxidation state: in a salt it's usually smaller, and in an alloy it also counts how the atoms share the space.", "Our own script averages the atoms' charges, and gives any maximum of the density on a bond between two like atoms of a non-metal or metalloid to those atoms.", "Electrons between the atoms, as in an electride, count as an atom's unless the density has a maximum there."], "structure": {"cell": {"a": 6.617, "b": 15.158, "c": 6.618}, "sites": [["Y", "4c", 0, 0.0814, 0.25], ["Y", "4c", 0, 0.418, 0.25], ["Y", "8d", 0.25, 0.25, 0], ["Ge", "4c", 0, 0.6125, 0.25], ["Si", "4c", 0, 0.8867, 0.25], ["C", "4c", 0, 0.25, 0.25]], "relaxed_in": "r²SCAN", "starting_structure": "a calculated one from the Alexandria database"}, "values": {"mean_charges_e": {"Y": 1.69, "Ge": -2.23, "Si": -2.28, "C": -2.24}, "charges_of_unlike_sites_e": {"Y1": 1.73, "Y2": 1.72, "Y3": 1.65}, "mean_basin_volumes_Å3": {"Y": 16.7, "Ge": 40.8, "Si": 41.0, "C": 17.3}}, "ground_state": {"method": "r²SCAN", "program": "our DFT code", "energy_above_hull_meV_per_atom": 45, "magnetic_order": "none"}, "run_times": {"this_property": ["Our DFT code, r²SCAN single point with Bader charges (14 atoms, 288 k-points): 14 s on 16 vCPUs (AMD EPYC)."]}}